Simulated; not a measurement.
{"formula": "WPt6Au", "space_group": "P4/mmm", "property": "relaxed structure and formation energy", "method": {"name": "r²SCAN", "program": "our DFT code", "known_error": "On alloys and other crystals with few anions or none in our tests, it missed measured formation enthalpies by 0.05 eV per atom and volumes by 1.5% on average. Its competing phases and elements may have used any of our builds. Put on one zero, their energies agreed within 0.13 meV per atom in nine of ten, but about one magnetic run in fifty ended in another state."}, "notes": ["A learned potential took the relaxation's first steps, and DFT finished it. No distortion of lower symmetry was looked for, except any that an order of spins or orbitals brings, so the crystal may be unstable against one.", "The values with spin–orbit coupling rest on a further run, with no atom moved. All the others leave it out. In our tests on six compounds, our DFT code and VASP differed by 0.01 eV per atom on average in the coupling's effect on the formation energy.", "The hull is built from a list of measured and predicted phases of these elements, in the same method. Most of those were relaxed by a learned potential and then loosely by DFT, which in a few left the potential's cell as it was.", "In our tests the cohesive energies of 22 transition metals missed by 0.4 eV per atom on average, and a compound carries its elements' errors in proportion.", "The states at the Fermi level are averaged over about 0.1 eV.", "A label such as Pt1 counts that element's sites, in the structure's order.", "The formation energy is relative to bcc W, fcc Pt and fcc Au.", "Our list of phases has no other structure of this formula, so none was compared."], "values": {"formation_energy_eV_per_atom": -0.175, "energy_above_hull_meV_per_atom": 28, "cohesive_energy_eV_per_atom": 5.86, "band_gap_eV": 0.0, "states_at_fermi_level_per_eV_per_atom": 0.63, "unenhanced_sommerfeld_coefficient_mJ_per_K2_per_mol_of_atoms": 1.49, "density_g_per_cm3": 20.72, "volume_Å3_per_atom": 15.54, "magnetic_order": "none", "formation_energy_with_spin_orbit_eV_per_atom": -0.157, "band_gap_with_spin_orbit_eV": 0.0, "states_at_fermi_level_with_spin_orbit_per_eV_per_atom": 0.63, "dimensions_of_bonding": 3, "is_polar": false, "nearest_neighbours_Å": {"Pt–Pt": 2.72, "W–Pt": 2.72, "Pt–Au": 2.81}, "neighbours": {"W": "12 Pt (8 at 2.72 and 4 at 2.81 Å) [cuboctahedron]", "Pt1": "8 Pt at 2.72 Å and 4 W at 2.81 Å [cuboctahedron]", "Pt2": "4 Au at 2.81 Å and 8 Pt at 2.87 Å [cuboctahedron]", "Pt3": "2 W at 2.72 Å, 8 Pt (2 at 2.72, 4 at 2.81 and 2 at 2.87 Å) and 2 Au at 2.87 Å [cuboctahedron]", "Au": "12 Pt (4 at 2.81 and 8 at 2.87 Å) [cuboctahedron]"}, "shortest_distances_of_other_pairs_Å": {"W–Au": 3.93, "W–W": 3.98, "Au–Au": 3.98}, "lowest_mixture_of_other_formulas": [{"formula": "WPt8", "space_group": "I4/mmm", "share_of_atoms": 0.562, "formation_energy_eV_per_atom": -0.208, "structure_is_from": "OQMD"}, {"formula": "WPt4", "space_group": "I4/m", "share_of_atoms": 0.312, "formation_energy_eV_per_atom": -0.276, "structure_is_by_analogy": true}, {"formula": "Au", "share_of_atoms": 0.125}], "energy_above_that_mixture_meV_per_atom": 28}, "structure": {"cell": {"a": 3.977, "c": 7.857}, "sites": [["W", "1a", 0, 0, 0], ["Pt", "1c", 0.5, 0.5, 0], ["Pt", "1d", 0.5, 0.5, 0.5], ["Pt", "4i", 0, 0.5, 0.2367], ["Au", "1b", 0, 0, 0.5]], "relaxed_in": "r²SCAN", "before_relaxation": {"source": "a calculated one from the Alexandria database", "space_group": "P4/mmm", "cell": {"a": 4.004, "c": 7.945}, "sites": [["W", "1a", 0, 0, 0], ["Pt", "1c", 0.5, 0.5, 0], ["Pt", "1d", 0.5, 0.5, 0.5], ["Pt", "4i", 0, 0.5, 0.2366], ["Au", "1b", 0, 0, 0.5]]}}, "notes_on_the_results": {"notes": ["No lower state came from starting with parallel or opposed spins."]}, "run_times": {"relaxation_and_ground_state": ["The learned potential PET-MAD, first guess at the structure, which DFT may not use (8 atoms): 11 s on 4 vCPUs (AMD EPYC).", "Our DFT code, r²SCAN single point, 10 runs: from 7 s (8 atoms, 392 k-points, light settings) to 22 s (16 atoms, 147 k-points, spin-polarised, light settings) on 4 vCPUs (AMD EPYC), summing to 2.0 min.", "Our DFT code, r²SCAN single point, 2 runs (16 atoms, spin-polarised, light settings): 12 s (150 k-points) and 14 s (196 k-points) on 16 vCPUs (AMD EPYC).", "Our DFT code, r²SCAN relaxation (8 atoms, 294 k-points, 4 steps): 15 s on 4 vCPUs (AMD EPYC).", "Our DFT code, r²SCAN single point with band energies (8 atoms, 384 k-points, bands at 178 k-points): 16 s on 4 vCPUs (AMD EPYC).", "Our DFT code, r²SCAN single point with density of states (8 atoms, 144 k-points, 1,152-point k-mesh for the density of states): 14 s on 4 vCPUs (AMD EPYC).", "Our DFT code, r²SCAN+SOC single point with density of states (8 atoms, 144 k-points, 1,152-point k-mesh for the density of states): 16 s on 16 vCPUs (AMD EPYC).", "Together these used 23 vCPU-minutes."]}}